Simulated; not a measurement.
{"formula": "CaCuSb", "space_group": "P6_3/mmc", "property": "shifts of the vibrations at Γ with pressure", "method": {"name": "harmonic modes at Γ, from force constants by perturbation theory in r²SCAN, in cells with 2% less and more volume, with the shape and atoms relaxed", "program": "The DFT code, with our own scripts for the modes and their slopes", "known_error": "In our only test on a metal, Sb, the slope was nearly twice the measured one, while in 14 insulators without moments, half of 62 measured slopes, all under 10 cm⁻¹ per GPa, were met within 0.4."}, "notes": ["A Grüneisen parameter is −d ln ν/d ln V, and a slope is that times the frequency over the bulk modulus, both at zero pressure and 0 K.", "In our tests, two codes' Grüneisen parameters differed by up to 0.15 for lines above 170 cm⁻¹, and mostly by up to 0.4 for those from 90 to 150, and none under 90 was compared. For a line near 90 cm⁻¹ that pressure softens fast, they were −5.9 and −4.4.", "In our tests on 20 non-magnetic metals in r²SCAN, 1.5 times the k-points along each axis changed the highest line's Grüneisen parameter by 3% or less in 18, and by 10 and 14% in the other two.", "The k-points can move a metal's low modes far: in our tests a denser mesh raised one by half in one metal, and made a large imaginary one real in another.", "The values leave out spin–orbit coupling."], "caution": "Some of these results are doubtful; see the notes after them.", "values": {"highest_mode_slope_cm-1_per_GPa": 5.5, "highest_mode_gruneisen_parameter": 1.3, "least_gruneisen_parameter_of_modes_from_50_cm-1": -3.7, "modes": [{"frequency_cm-1": 57, "symmetry": "A2u", "allowed_in": "infrared", "gruneisen_parameter": -3.7, "slope_cm-1_per_GPa": -3.9, "kinetic_energy_and_motion": "Cu 68%, Sb 31%"}, {"frequency_cm-1": 67, "symmetry": "E2g", "allowed_in": "Raman", "gruneisen_parameter": 2.3, "slope_cm-1_per_GPa": 2.9, "kinetic_energy_and_motion": "Sb 61%, Cu 39%"}, {"frequency_cm-1": 76, "symmetry": "B1g", "allowed_in": "neither Raman nor infrared", "gruneisen_parameter": 0.3, "slope_cm-1_per_GPa": 0.5, "kinetic_energy_and_motion": "Cu 98%"}, {"frequency_cm-1": 100, "symmetry": "B1g", "allowed_in": "neither Raman nor infrared", "gruneisen_parameter": 0.7, "slope_cm-1_per_GPa": 1.3, "kinetic_energy_and_motion": "Sb 98%"}, {"frequency_cm-1": 137, "symmetry": "E2u", "allowed_in": "neither Raman nor infrared", "gruneisen_parameter": 2.4, "slope_cm-1_per_GPa": 6.1, "kinetic_energy_and_motion": "Ca 100%"}, {"frequency_cm-1": 149, "symmetry": "E1u", "allowed_in": "infrared", "gruneisen_parameter": 2.3, "slope_cm-1_per_GPa": 6.5, "kinetic_energy_and_motion": "Ca 81%"}, {"frequency_cm-1": 158, "symmetry": "A2u", "allowed_in": "infrared", "gruneisen_parameter": 2.3, "slope_cm-1_per_GPa": 6.8, "kinetic_energy_and_motion": "Ca 82%"}, {"frequency_cm-1": 202, "symmetry": "E1u", "allowed_in": "infrared", "gruneisen_parameter": 1.39, "slope_cm-1_per_GPa": 5.3, "kinetic_energy_and_motion": "Cu 59%, Sb 39%; stretches Cu–Sb"}, {"frequency_cm-1": 202, "symmetry": "E2g", "allowed_in": "Raman", "gruneisen_parameter": 1.38, "slope_cm-1_per_GPa": 5.2, "kinetic_energy_and_motion": "Cu 61%, Sb 39%; stretches Cu–Sb"}, {"frequency_cm-1": 224, "symmetry": "B2u", "allowed_in": "neither Raman nor infrared", "gruneisen_parameter": 1.3, "slope_cm-1_per_GPa": 5.5, "kinetic_energy_and_motion": "Ca 100%"}], "bulk_modulus_GPa": 53, "percent_change_of_axes_for_1_percent_of_volume": {"a": 0.19, "c": 0.62}}, "structure": {"cell": {"a": 4.432, "c": 8.241}, "sites": [["Ca", "2a", 0, 0, 0], ["Cu", "2c", "1/3", "2/3", 0.25], ["Sb", "2d", "1/3", "2/3", 0.75]], "relaxed_in": "r²SCAN", "starting_structure": "a measured one from the Crystallography Open Database"}, "ground_state": {"method": "r²SCAN", "program": "dft", "energy_above_hull_meV_per_atom": 0, "magnetic_order": "none"}, "notes_on_the_results": {"notes": ["If it's really a metal, free electrons largely hide the infrared lines.", "A separate calculation of its harmonic spectrum, by frozen waves, found no imaginary mode at its own wavevectors.", "The remaining notes are on the crystal's structure and ground state.", "The ground state's bands, in r²SCAN, touch or overlap only slightly, and that functional can close a real gap.", "Spin–orbit coupling takes the ground state's density of states at the Fermi level from 0.02 to 0.06 per eV per atom."]}, "run_times": {"this_property": ["r²SCAN relaxation in a fixed cell, 5 runs (6 atoms, 726 k-points, 1 step): 5 to 8 s each on 16 vCPUs (AMD EPYC), summing to 30 s.", "r²SCAN DFPT Γ-point phonons with their ground state, 3 runs (6 atoms, 726 k-points): 3.0 to 3.3 min each on 16 vCPUs (AMD EPYC), summing to 9.3 min.", "Together these used 2.6 vCPU-hours."]}}